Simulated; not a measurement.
{"formula": "C4H7N8NaO3", "space_group": "P-1", "property": "orbital make-up of the electronic states", "method": {"name": "r²SCAN+rVV10, with Löwdin's projections of the states", "program": "our DFT code", "known_error": "In our tests on 61 crystals, our DFT code and VASP agreed within 0.05 eV on a centre and 1 point on a share nine times in ten, but another choice of orbitals often changes a share by 10 to 60% of itself, and typically moves a centre by 0.1 eV, or by 0.3 for an early metal's d and 0.7 for a metal's p."}, "notes": ["Our DFT code projects the states on free atoms' orbitals, made orthogonal by Löwdin's method, and our own script averages over energy, so counts and shares are approximate.", "A shell's centre is the mean energy of the middle 80% of its filled states, over all its element's atoms, and its marks are the means around their 10% and 90% points. Its count includes its share of the bonds, so a formally empty shell has one too.", "Energies are from the valence-band top, and states are counted down to −12 eV. A shell may have gaps between its marks, so its centre is a mean and needn't be a level. Weight in a distant band can pull a mark far out, and the centre too.", "The shares of the highest filled and the lowest empty state are means over any states that are degenerate with them. Those within 0.3 eV can differ, since a flatter band nearby can outweigh that state.", "The rest of the states lies in shells that aren't named, such as most elements' outer s, or in no orbital, as between the atoms. Most metals' empty p shells aren't projected on, so their neighbours' counts and shares take in part of that weight.", "The remaining notes are on the crystal's structure and ground state.", "The gap in r²SCAN+rVV10 is typically 20 to 30% too narrow, by our tests."], "caution": "Some of these results are doubtful; see the notes after them.", "structure": {"cell": {"a": 6.288, "b": 7.208, "c": 10.419, "alpha": 109.17, "beta": 101.6, "gamma": 94.66}, "sites": [["Na", "2i", 0.0627, 0.1878, 0.438], ["C", "2i", 0.1807, 0.7347, 0.8356], ["C", "2i", 0.1904, 0.9535, 0.8798], ["C", "2i", 0.2152, 0.6046, 0.9089], ["C", "2i", 0.2837, 0.6306, 0.055], ["O", "2i", 0.1288, 0.0288, 0.7886], ["O", "2i", 0.2497, 0.9505, 0.5161], ["O", "2i", 0.3859, 0.2798, 0.3811], ["N", "2i", 0.1106, 0.4353, 0.681], ["N", "2i", 0.1176, 0.6225, 0.6969], ["N", "2i", 0.168, 0.4224, 0.8081], ["N", "2i", 0.2625, 0.0605, 0.0144], ["N", "2i", 0.2888, 0.4797, 0.1035], ["N", "2i", 0.3512, 0.805, 0.1599], ["N", "2i", 0.3607, 0.5642, 0.241], ["N", "2i", 0.398, 0.759, 0.2747], ["H", "2i", 0.1654, 0.2811, 0.8162], ["H", "2i", 0.2648, 0.2114, 0.0447], ["H", "2i", 0.3096, 0.892, 0.4347], ["H", "2i", 0.3091, -0.0032, 0.0881], ["H", "2i", 0.3938, 0.391, 0.3472], ["H", "2i", 0.3689, 0.0471, 0.5878], ["H", "2i", 0.5355, 0.2569, 0.4044]], "relaxed_in": "r²SCAN+rVV10", "starting_structure": "a measured one from the Crystallography Open Database"}, "values": {"filled_shells": {"C 2p": {"electrons_per_atom": 2.4, "centre_eV": -5.79, "lower_mark_eV": -11.0, "upper_mark_eV": -0.9}, "O 2p": {"electrons_per_atom": 4.9, "centre_eV": -3.11, "lower_mark_eV": -7.1, "upper_mark_eV": -0.7}, "N 2p": {"electrons_per_atom": 3.4, "centre_eV": -4.21, "lower_mark_eV": -9.9, "upper_mark_eV": -0.8}, "H 1s": {"electrons_per_atom": 0.4, "centre_eV": -7.05, "lower_mark_eV": -9.9, "upper_mark_eV": -4.0}}, "shares_within_0.3_eV_of_the_valence_band_top_percent": {"N 2p": 57, "C 2p": 28, "O 2p": 14, "the rest": 1}, "shares_within_0.3_eV_of_the_conduction_band_bottom_percent": {"N 2p": 46, "C 2p": 44, "O 2p": 5, "the rest": 4}, "shares_of_the_highest_filled_state_percent": {"N 2p": 54, "C 2p": 44, "O 2p": 1, "the rest": 1}, "shares_of_the_lowest_empty_state_percent": {"C 2p": 46, "N 2p": 43, "O 2p": 6, "the rest": 5}}, "ground_state": {"method": "r²SCAN+rVV10", "program": "our DFT code", "energy_above_hull_meV_per_atom": 183, "magnetic_order": "none"}, "notes_on_the_results": {"notes": ["What a shell has below the lowest energy that is counted, as in the 2s bands of N, O and F, is left out, so its count can be short. That limit may run through a band here, so the marks and centres of C 2p may depend on it.", "The remaining notes are on the crystal's structure and ground state.", "The crystal's relaxation moved far from the starting structure.", "Its volume ends 9% smaller and its cell's a ends 7% shorter than in the measured structure from which it began. The calculation leaves out thermal and zero-point expansion."]}, "run_times": {"this_property": ["Our DFT code, r²SCAN+rVV10 single point with density of states (46 atoms, 48 k-points, 486-point k-mesh for the density of states): 1.9 min on 16 vCPUs (AMD EPYC)."]}}